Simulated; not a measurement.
{"formula": "Cs2KMoF6", "space_group": "Fm-3m", "property": "magnetic ground state among collinear orders", "method": {"name": "r²SCAN+U (U = 2.7 eV on Mo)", "program": "dft", "known_error": "On oxides and halides with a U in our tests, it told rightly whether a magnet has a net moment or is an antiferromagnet in 158 of 184, missed measured ordered moments by 0.3 μB on average, and gave an order to 10 of 11 that really have none. Its competing phases and elements may have used one too. Put on one zero, their energies agreed within 0.13 meV per atom in nine of ten, but about one magnetic run in fifty ended in another state."}, "notes": ["The moments are spins alone, and a site's is that within a sphere whose radius is about 0.4 of its atom's shortest bond. That holds only a third to three quarters of a 4d or 5d ion's spin.", "The gap in r²SCAN+U may be too narrow, but a U on Mo or W can also open a gap in a crystal that is really a metal."], "caution": "Some of these results are doubtful; see the notes after them.", "values": {"magnetic_order": "ferromagnetic", "kind_of_order_is_decided_in_this_method": false, "net_moment_μB_per_formula_unit": 3.0, "magnetisation_T": 0.18, "site_moments_μB": {"Mo": 1.74, "F": 0.03}, "list_of_orders": [{"order": "spins opposed in 2/3 of the Mo–Mo pairs at 6.52 Å", "energy_meV_per_magnetic_atom": -0.2}, {"order": "spins opposed in half of the Mo–Mo pairs at 6.52 Å", "energy_meV_per_magnetic_atom": -0.1}, {"order": "parallel spins", "energy_meV_per_magnetic_atom": 0}, {"order": "no moments", "energy_meV_per_magnetic_atom": 3873}]}, "structure": {"cell": {"a": 9.219}, "sites": [["Cs", "8c", 0.25, 0.25, 0.25], ["K", "4a", 0, 0, 0], ["Mo", "4b", 0.5, 0.5, 0.5], ["F", "24e", 0.2758, 0, 0]], "relaxed_in": "r²SCAN+U (U = 2.7 eV on Mo)", "starting_structure": "a calculated one from the Materials Project"}, "ground_state": {"method": "r²SCAN+U", "program": "dft", "energy_above_hull_meV_per_atom": 0}, "notes_on_the_results": {"notes": ["By their coarse meshes of k-points, the list's energies can be several meV off.", "The lowest orders that were compared lie within 1 meV per magnetic atom of each other, so in this method the crystal would order only below about 10 K, if at all, unless other pairs of spins couple more strongly.", "The magnetic order is undecided, since the lowest states are too close to rank with confidence. One of them has opposed spins and no net moment, and the values are for another.", "No state is clearly lower than this one, of those found from four collinear starts. The list's distances and energies, per Mo, are from rougher runs with fewer k-points, on the structure relaxed from parallel spins. With the full k-points, and relaxed only where that promised a gain, the best other state lies 0.2 meV per Mo lower. That is so slight that parallel spins are shown by convention. The gap depends on the order: in r²SCAN+U and on the same k-points, another state, with opposed spins and no net moment, has a gap that is 0.09 eV wider. In the list, the state at +3873 is a metal."]}}